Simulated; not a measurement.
{"property": "hyperfine couplings of a paramagnetic defect, as ESR and ENDOR would see them", "host": "bixbyite Y₂O₃", "formula": "Y2O3", "defect": "Ca on a site of Y next to a vacancy of O", "symbol": "Ca_Y–v_O", "charge": 0, "spin_S": "1/2", "lies_on": "site 1 of Y's 2 kinds (6 O at a mean 2.28 Å in the crystal)", "method": "Every coupling is calculated by DFT, and not measured, in the plane-wave PAW program VASP 6.6.1 (a patched build), with the tensors as in Szász, Hornos, Marsman and Gali (Phys. Rev. B 88, 075202). Each is under its method's name: the screened hybrid HSE06; DD-PBE0, an unscreened hybrid with a share of 1/ε∞ = 0.267 of exact exchange (with ε∞ from r²SCAN in our DFT code); the meta-GGA r²SCAN; or the GGA PBEsol. With less exact exchange a trapped carrier tends to spread further. The cell has 160 sites, on r²SCAN's lattice from our DFT code, with the Γ point alone, a cutoff of 400 eV and the PAW files Ca_sv_GW, O and Y_sv. The starting structure and the spin came from an earlier search over sites, shapes and spins, in r²SCAN and HSE06 in our DFT code. HSE06 relaxed it at that spin, aiming at forces under 0.05 eV/Å. Each method was then made self-consistent at that one structure and spin, from HSE06's orbitals. The contact term includes VASP's perturbative term for the core's polarisation at O, which VASP finds with a GGA's potential in every method. It leaves out the frozen core's polarisation at Ca and Y. The calculation is scalar-relativistic, with no spin–orbit coupling, and so has no g shift and no orbital term. It has no vibrations either. Nuclear spins, moments and abundances are from EasySpin's table, after Stone (IAEA INDC(NDS)-0658 and 0650).", "lab_check": "For nuclei other than transition-metal guests' own, the method passed its check against 73 measured couplings of 45 centres: HSE06's median error in a coupling's size was 7%, with 65 within 30%. DD-PBE0's was 7%, r²SCAN's 10% and PBEsol's 19%. HSE06's median error in 16 measured quadrupole couplings' sizes was 8%, and 58 of 71 centres had the point group of their source's model. Signs weren't checked, and many of the measured values were read from abstracts or from others' tables. Another 8 measured centres have no finished calculation.", "known_error": "In tests in HSE06 on a few centres, the largest coupling of the atom with the most spin changed by up to 7% in a cell twice as large (5 centres, in SiC, AlN, Si₃N₄ and HfO₂), by up to 3% with a higher cutoff and finer grids (9 centres), and by under 1% when relaxed further (10). In the first two of those tests, weaker couplings changed by up to 11% and 6%. All of those were at the Γ point. For five more centres in smaller cells of InGaZnO₄, In₂O₃ and ZnO, three of them at a mean-value point, the higher cutoff and finer grids changed none by over 4%. In narrower gaps the spin reaches further, and the errors are larger: for Se⁺ in Si, in PBEsol, 512 sites on a mesh changed the nearest Si's coupling by about 20%, and a weaker one by over a factor of two. Each PAW file was tested on a few small radicals or free ions, against all-electron X2C in PySCF in the same functional, with the coupling's operator by our own code. Each isotope below has VASP's error in a for the worst test with s-like spin, and for the worst with pure p or d spin, whose a comes from polarisation alone, where there was such a test. Those errors are percentages of the all-electron HSE06 value, and a positive one lies on the side away from zero. With p or d spin, much of r²SCAN's and PBEsol's difference from HSE06 in a is this error in the core's treatment, so b and the atoms' spins compare the functionals more fairly. The field gradients weren't tested in that way. Quadrupole couplings of B, Zn, Ga, Ge and In may be somewhat off. Searching 61 defects again, with three times the random moves, found a lower state at 7 of their 183 stable charges (4%).", "definitions": "Couplings are for H = S·A·I, with the state's whole spin S, and include the sign of the isotope's magnetic moment. The isotropic part a is the contact term. The axial part b is half of the dipolar principal value of largest size, so an axial tensor has a + 2b along its axis and a − b across it. At g = 2, 28.0 MHz splits a line by 1 mT. Vzz is the electric field gradient's principal value of largest size, and η is |Vxx − Vyy|/|Vzz|. In the methods other than HSE06, b and Vzz are from the principal values whose axes lie nearest to HSE06's. An atom's spin is the net spin, in electrons, of all the space that is nearer to it than to any other atom, so a vacancy's is shared among its neighbours. The parts by angular momentum are those within its PAW sphere, which misses much of a diffuse orbital and can take in some of a neighbour's. Places are in Å from the defect's middle. They and the axes are in the Cartesian frame of the primitive cell below. A small v is a vacancy.", "structure_in_HSE06": {"in_words": "One Ca lies on a 6-fold site of Y, with 5 O at 2.27 to 2.36 Å. A 4-fold site of O is empty, 2.41 Å from the Ca.", "atoms_as_element_x_y_z_spin": ["Ca -0.79 0.73 -0.54 0.14", "O -2.26 2.08 -1.62 0.00", "O -1.80 -0.88 -1.92 0.01", "O 0.70 1.76 -2.04 0.01", "O 0.41 2.12 0.93 0.02", "Y 2.01 -2.42 -0.55 0.23", "O -2.07 -0.46 1.05 0.02", "Y 1.65 0.75 2.24 0.23", "Y -0.78 -2.04 1.87 0.13", "O 0.69 -3.52 0.98 0.03", "O 0.36 -0.81 3.36 0.04", "O 3.08 -0.74 -1.52 0.05"]}, "spin_on_all_atoms_by_element": {"HSE06": {"Ca": 0.14, "O": 0.26, "Y": 0.6}, "DD-PBE0": {"Ca": 0.14, "O": 0.26, "Y": 0.6}, "r²SCAN": {"Ca": 0.14, "O": 0.26, "Y": 0.6}, "PBEsol": {"Ca": 0.14, "O": 0.27, "Y": 0.6}}, "isotopes": {"⁴³Ca": {"I": "7/2", "γ/2π_MHz/T": -2.869, "Q_barn": -0.0408, "natural_abundance_percent": 0.135, "tests_on_radicals": {"with s-like spin": {"all_electron_a_in_HSE06_MHz": -299, "VASP's_error_percent": {"HSE06": 2, "r²SCAN": 3, "PBEsol": 3}}, "VASP's_error_in_b_in_HSE06_percent": -3}}, "⁸⁹Y": {"I": "1/2", "γ/2π_MHz/T": -2.095, "natural_abundance_percent": 100.0, "tests_on_radicals": {"with pure d spin": "none", "with s-like spin": {"all_electron_a_in_HSE06_MHz": -782, "VASP's_error_percent": {"HSE06": 3, "r²SCAN": 4, "PBEsol": 3}}, "VASP's_error_in_b_in_HSE06_percent": 8}}, "¹⁷O": {"I": "5/2", "γ/2π_MHz/T": -5.774, "Q_barn": -0.0256, "natural_abundance_percent": 0.038, "tests_on_radicals": {"with s-like spin": {"all_electron_a_in_HSE06_MHz": -275, "VASP's_error_percent": {"HSE06": 3, "r²SCAN": 15, "PBEsol": 6}}, "with pure p spin": {"all_electron_a_in_HSE06_MHz": -58.8, "VASP's_error_percent": {"HSE06": 5, "r²SCAN": 69, "PBEsol": 19}}, "VASP's_error_in_b_in_HSE06_percent": 2}}}, "about_the_shells": "No symmetry was imposed on the runs. The approximate point group has those of the crystal's operations that keep the nearby atoms within 0.07 Å (0.2 Å in a flexible network, if its bonds match), and the main spins and their couplings within 15%, in HSE06 or on a mesh if one was run. Spins and tensors are averaged over it, since the supercell and its k-point often have less symmetry than the defect. Where they split like nuclei by more than that, the group found is too low. A shell is the nuclei of one element that lie about as far from the defect's middle and whose principal values match within about 5% of the largest, by symmetry or by chance. Its values are their mean, and its place, neighbours and axis are those of one of them. Only the defect's own atoms, those with the most spin and the most strongly coupled are given, and none that lies nearly as close to the defect's image in the next cell. The values are for one frozen structure, whose spin can be gathered on fewer atoms than ESR finds. A real centre that hops or tunnels between like distortions shows their average, and one on another of the host's sites may differ.", "approximate_point_group": "C1", "shells": [{"nucleus": "⁴³Ca", "count": 1, "role": "the defect's own", "place_Å": "-0.79 0.73 -0.54", "from_the_nearest_atom_with_the_most_spin_Å": 4.22, "neighbours": "5 O at 2.27 to 2.36 Å", "spin_on_each_atom": {"HSE06": 0.14, "DD-PBE0": 0.14, "r²SCAN": 0.138, "PBEsol": 0.136}, "spin_in_its_sphere_in_HSE06": {"s": 0.009, "p": 0.004, "d": 0.013}, "isotropic_a_MHz": {"HSE06": -20.4, "DD-PBE0": -20.4, "r²SCAN": -20.9, "PBEsol": -22.2}, "axial_b_MHz": {"HSE06": -2.36, "DD-PBE0": -2.36, "r²SCAN": -2.55, "PBEsol": -2.24}, "principal_values_in_HSE06_MHz": [-25.1, -18.0, -18.0], "axis_of_b_in_HSE06": "0.69 -0.65 0.32", "quadrupole_coupling_eQVzz/h_MHz": {"HSE06": -4.71, "DD-PBE0": -4.7, "r²SCAN": -4.71, "PBEsol": -4.49}, "η_in_HSE06": 0.4}, {"nucleus": "⁸⁹Y", "count": 1, "role": "the one with the most spin in HSE06", "place_Å": "2.01 -2.42 -0.55", "neighbours": "5 O at 2.22 to 2.30 Å", "spin_on_each_atom": {"HSE06": 0.23, "DD-PBE0": 0.231, "r²SCAN": 0.227, "PBEsol": 0.217}, "spin_in_its_sphere_in_HSE06": {"s": 0.014, "p": 0.044, "d": 0.043, "f": 0.003}, "isotropic_a_MHz": {"HSE06": -69.0, "DD-PBE0": -69.3, "r²SCAN": -73.6, "PBEsol": -70.3}, "axial_b_MHz": {"HSE06": -6.5, "DD-PBE0": -6.56, "r²SCAN": -7.34, "PBEsol": -6.14}, "principal_values_in_HSE06_MHz": [-82.0, -63.1, -61.9], "axis_of_b_in_HSE06": "-0.45 0.75 0.49"}, {"nucleus": "⁸⁹Y", "count": 1, "place_Å": "1.65 0.75 2.24", "from_the_nearest_atom_with_the_most_spin_Å": 4.24, "neighbours": "5 O at 2.20 to 2.31 Å", "spin_on_each_atom": {"HSE06": 0.226, "DD-PBE0": 0.226, "r²SCAN": 0.226, "PBEsol": 0.222}, "spin_in_its_sphere_in_HSE06": {"s": 0.014, "p": 0.034, "d": 0.06, "f": 0.002}, "isotropic_a_MHz": {"HSE06": -70.2, "DD-PBE0": -70.0, "r²SCAN": -73.8, "PBEsol": -74.9}, "axial_b_MHz": {"HSE06": -4.72, "DD-PBE0": -4.77, "r²SCAN": -5.34, "PBEsol": -4.44}, "principal_values_in_HSE06_MHz": [-79.7, -65.8, -65.2], "axis_of_b_in_HSE06": "0.09 0.65 0.76"}, {"nucleus": "⁸⁹Y", "count": 1, "place_Å": "-0.78 -2.04 1.87", "from_the_nearest_atom_with_the_most_spin_Å": 3.71, "neighbours": "5 O at 2.17 to 2.31 Å", "spin_on_each_atom": {"HSE06": 0.131, "DD-PBE0": 0.131, "r²SCAN": 0.128, "PBEsol": 0.127}, "spin_in_its_sphere_in_HSE06": {"s": 0.005, "p": 0.027, "d": 0.031, "f": 0.004}, "isotropic_a_MHz": {"HSE06": -27.1, "DD-PBE0": -27.2, "r²SCAN": -26.6, "PBEsol": -28.9}, "axial_b_MHz": {"HSE06": -4.15, "DD-PBE0": -4.17, "r²SCAN": -4.69, "PBEsol": -4.06}, "principal_values_in_HSE06_MHz": [-35.4, -23.1, -22.9], "axis_of_b_in_HSE06": "-0.56 -0.52 0.64"}, {"nucleus": "¹⁷O", "count": 1, "place_Å": "3.08 -0.74 -1.52", "from_the_nearest_atom_with_the_most_spin_Å": 2.22, "neighbours": "4 Y at 2.22 to 2.36 Å", "spin_on_each_atom": {"HSE06": 0.048, "DD-PBE0": 0.048, "r²SCAN": 0.048, "PBEsol": 0.048}, "spin_in_its_sphere_in_HSE06": {"s": 0.001, "p": 0.013}, "isotropic_a_MHz": {"HSE06": -11.5, "DD-PBE0": -11.6, "r²SCAN": -13.4, "PBEsol": -11.2}, "core's_part_of_a_in_HSE06_MHz": 2.05, "axial_b_MHz": {"HSE06": -2.89, "DD-PBE0": -2.92, "r²SCAN": -3.34, "PBEsol": -2.68}, "principal_values_in_HSE06_MHz": [-17.2, -8.78, -8.34], "axis_of_b_in_HSE06": "-0.63 0.44 0.64", "quadrupole_coupling_eQVzz/h_MHz": {"HSE06": 0.81, "DD-PBE0": 0.82, "r²SCAN": 0.9, "PBEsol": 0.8}, "η_in_HSE06": 0.64}, {"nucleus": "¹⁷O", "count": 1, "place_Å": "0.36 -0.81 3.36", "from_the_nearest_atom_with_the_most_spin_Å": 4.54, "neighbours": "4 Y at 2.25 to 2.32 Å", "spin_on_each_atom": {"HSE06": 0.036, "DD-PBE0": 0.037, "r²SCAN": 0.037, "PBEsol": 0.035}, "spin_in_its_sphere_in_HSE06": {"s": 0.001, "p": 0.01}, "isotropic_a_MHz": {"HSE06": -9.36, "DD-PBE0": -9.49, "r²SCAN": -10.6, "PBEsol": -8.76}, "core's_part_of_a_in_HSE06_MHz": 1.53, "axial_b_MHz": {"HSE06": -2.37, "DD-PBE0": -2.42, "r²SCAN": -2.71, "PBEsol": -2.05}, "principal_values_in_HSE06_MHz": [-14.1, -7.07, -6.91], "axis_of_b_in_HSE06": "-0.24 0.18 0.95", "quadrupole_coupling_eQVzz/h_MHz": {"HSE06": 0.54, "DD-PBE0": 0.55, "r²SCAN": 0.59, "PBEsol": 0.54}, "η_in_HSE06": 0.78}, {"nucleus": "¹⁷O", "count": 1, "place_Å": "0.69 -3.52 0.98", "from_the_nearest_atom_with_the_most_spin_Å": 2.3, "neighbours": "4 Y at 2.26 to 2.33 Å", "spin_on_each_atom": {"HSE06": 0.035, "DD-PBE0": 0.035, "r²SCAN": 0.034, "PBEsol": 0.032}, "spin_in_its_sphere_in_HSE06": {"s": 0.001, "p": 0.007}, "isotropic_a_MHz": {"HSE06": -8.76, "DD-PBE0": -8.91, "r²SCAN": -9.75, "PBEsol": -8.22}, "core's_part_of_a_in_HSE06_MHz": 1.02, "axial_b_MHz": {"HSE06": -1.85, "DD-PBE0": -1.91, "r²SCAN": -2.08, "PBEsol": -1.38}, "principal_values_in_HSE06_MHz": [-12.5, -7.06, -6.76], "axis_of_b_in_HSE06": "0.15 0.99 -0.01", "quadrupole_coupling_eQVzz/h_MHz": {"HSE06": -0.99, "DD-PBE0": -1.0, "r²SCAN": -1.07, "PBEsol": -0.98}, "η_in_HSE06": 0.57}, {"nucleus": "¹⁷O", "count": 1, "place_Å": "3.23 -3.62 -1.99", "from_the_nearest_atom_with_the_most_spin_Å": 2.23, "neighbours": "4 Y at 2.23 to 2.30 Å", "spin_on_each_atom": {"HSE06": 0.01, "DD-PBE0": 0.01, "r²SCAN": 0.011, "PBEsol": 0.012}, "spin_in_its_sphere_in_HSE06": {"s": 0.001, "p": 0.008}, "isotropic_a_MHz": {"HSE06": -8.08, "DD-PBE0": -8.02, "r²SCAN": -8.93, "PBEsol": -8.86}, "core's_part_of_a_in_HSE06_MHz": 1.18, "axial_b_MHz": {"HSE06": -1.63, "DD-PBE0": -1.61, "r²SCAN": -1.78, "PBEsol": -1.66}, "principal_values_in_HSE06_MHz": [-11.3, -6.47, -6.43], "axis_of_b_in_HSE06": "-0.64 0.37 0.68", "quadrupole_coupling_eQVzz/h_MHz": {"HSE06": -0.8, "DD-PBE0": -0.82, "r²SCAN": -0.87, "PBEsol": -0.77}, "η_in_HSE06": 0.6}], "agreement_between_methods": {"about": "Each is against HSE06. The overlap is 1 − Σ|s − s′|/Σ(|s| + |s′|) over all atoms, and is 1 where their spins are the same. The counts and the mean are over the shells above that have a principal value of 5 MHz or more in HSE06, and the mean is of the changes' sizes, in the principal value whose axis lies nearest to that of HSE06's largest. DD-PBE0 has nearly HSE06's share of exact exchange in this host, so their agreement is little test.", "DD-PBE0": {"overlap_of_the_atoms'_spins": 1.0, "shells_with_the_same_sign_of_a": "8 of 8", "same_strongest_shell": true, "mean_change_in_the_largest_principal_value_percent": 1}, "r²SCAN": {"overlap_of_the_atoms'_spins": 0.99, "shells_with_the_same_sign_of_a": "8 of 8", "same_strongest_shell": true, "mean_change_in_the_largest_principal_value_percent": 9}, "PBEsol": {"overlap_of_the_atoms'_spins": 0.97, "shells_with_the_same_sign_of_a": "8 of 8", "same_strongest_shell": false, "mean_change_in_the_largest_principal_value_percent": 6}}, "host_crystal": {"space_group": "Ia-3", "primitive_cell_Å": ["5.3045 5.3045 5.3045", "5.3045 -5.3045 -5.3045", "-5.3045 5.3045 -5.3045"], "supercell_matrix": [[-1, 1, 0], [0, -1, 1], [1, 2, 1]], "nearest_image_Å": 15}, "run_times": ["a rough start in PBEsol or PBEsol+U, an HSE06 relaxation, and the couplings in HSE06 and then in the three other methods, in VASP (159 atoms): 5,655 s on 32 vCPUs (AMD EPYC)."]}